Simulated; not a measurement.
{"formula": "PrNi", "space_group": "Cmcm", "property": "relaxed structure and ground state", "method": {"name": "vdW-DF3-opt2", "program": "VASP 6.6.1", "in_general": "The crystal is relaxed with density functional theory in VASP, a plane-wave PAW code, using vdW-DF3-opt2, a nonlocal van der Waals functional, with spin. DFT starts from a learned potential's guess (PET-MAD or PET-OMat) where that lies near the starting structure, and from the starting structure too where the guess goes far. A few collinear magnetic orders are tried wherever a moment survives, and the relaxation keeps the starting symmetry unless such an order lowers it. All this is at 0 K, for perfectly ordered crystals, without zero-point energy, spin–orbit coupling or a Hubbard U. VASP gives the energies, forces and stresses, and our own optimiser moves the atoms and the cell, with the stress corrected for the finite cutoff.", "caveats": ["Holding 4f in the core can leave false steps in formation energy against La and Lu, which keep it in the valence. We haven't measured them in vdW-DF3-opt2. A frozen 4f shell overstates the lanthanides' contraction. In our r²SCAN tests against measured cells, insulators' volumes were typically 2% too large with Pr or Nd and 1 to 2% too small with Dy to Tm, against 0.5% too large with Y, La or Lu.", "Our PAW files hold the 4f electrons of Pr in the core, as those of a trivalent ion, so its 4f moments and levels are left out unless a method treats that shell by name."]}, "notes": ["Pr is calculated as trivalent, with its 4f electrons held in the core, so their moment and levels are left out.", "Holding 4f in the core can leave false steps in formation energy against La and Lu, which keep it in the valence. We haven't measured them in vdW-DF3-opt2. A frozen 4f shell overstates the lanthanides' contraction. In our r²SCAN tests against measured cells, insulators' volumes were typically 2% too large with Pr or Nd and 1 to 2% too small with Dy to Tm, against 0.5% too large with Y, La or Lu."], "structure": {"cell": {"a": 3.824, "b": 10.538, "c": 4.316}, "sites": [["Pr", "4c", 0, 0.1378, 0.25], ["Ni", "4c", 0, 0.427, 0.25]], "relaxed_in": "vdW-DF3-opt2", "starting_structure": "a measured one from the Crystallography Open Database", "before_relaxation": {"space_group": "Cmcm", "cell": {"a": 3.831, "b": 10.543, "c": 4.369}, "sites": [["Pr", "4c", 0, 0.1382, 0.25], ["Ni", "4c", 0, 0.4276, 0.25]]}}, "values": {"volume_Å3_per_atom": 21.74, "density_g_per_cm3": 7.62, "formation_energy_eV_per_atom": -0.328, "band_gap_eV": 0.0, "magnetic_order_without_4f_moments": "none"}, "measured": ["Measured at an unlisted temperature: a = 3.831 Å, b = 10.543 Å and c = 4.369 Å (Physical Review B 68, 134452, 2003; COD 1534001). The relaxed volume is 1.4% smaller. In the measured cell, the relaxed fractional coordinates put every atom within 0.01 Å of its measured place."], "notes_on_the_results": {"notes": ["Relaxed PrNi: space group Cmcm, 4 atoms in the primitive cell, 21.74 Å³ per atom, 7.62 g/cm³", "Neighbours: Pr has 7 Ni (2 at 2.93, 4 at 2.96 and 1 at 3.05 Å) and 8 Pr (2 at 3.62, 4 at 3.73 and 2 at 3.82 Å). Ni has 2 Ni at 2.65 Å (109° apart) and 7 Pr (2 at 2.93, 4 at 2.96 and 1 at 3.05 Å).", "Formation energy: −0.328 eV per atom, from double hcp Pr (space group P6_3/mmc) and ferromagnetic fcc Ni (space group Fm-3m).", "Magnetism: no moments. No lower state came from starting with parallel or opposed spins. Pr's 4f moment is left out, since its 4f electrons are held in the core.", "Band gap (vdW-DF3-opt2): none, so it is a metal. The density of states at the Fermi level, averaged over about 0.1 eV, is 0.78 per eV per atom."]}, "run_times": {"this_calculation": ["VASP, vdW-DF3-opt2 single point, 11 runs (light settings): from 37 s (4 atoms, 75 k-points, spin-polarised) to 4.3 min (8 atoms, 144 k-points, spin-polarised) on 16 vCPUs, summing to 22 min.", "The learned potential PET-OMat, finite-difference Hessian to precondition DFT's relaxation, 2 runs (4 atoms): 9 to 10 s each on 4 vCPUs (AMD EPYC).", "VASP, vdW-DF3-opt2 relaxation, 2 runs (4 atoms): 3.9 min (216 k-points, 4 steps) and 8.0 min (1,200 k-points, 5 steps) on 16 vCPUs (AMD EPYC).", "VASP, vdW-DF3-opt2 single point with band energies (4 atoms, 480 k-points, bands at 238 k-points): 86 s on 16 vCPUs (AMD EPYC).", "Together these used 9.4 vCPU-hours."]}}